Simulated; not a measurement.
{"material": "amorphous SiO₂/largely crystalline HfO₂ with an oxide layer of 50% Al and 50% Ba", "family": "dipole layers between amorphous silica and largely crystalline hafnia", "design": {"dopant": "Ba", "codopant": "Al", "share": 50}, "added_cations_1e14_per_cm2": {"Al": 3.63, "Ba": 3.63}, "method": "Learned potentials made this structure. NEP89 quenched the two films, and PET-MAD relaxed them, and then, with every mass set to 25 u, melted the middle of the stack at 5000 K, held it at 3200 K for 4.5 ps, cooled it to 1400 K in 9 ps and then to 100 K, and relaxed it. r²SCAN at 500 eV (PAW, Γ point, dipole correction) then relaxed it for up to 12 steps, towards 0.12 eV/Å. Atoms tagged 0 stayed where the potentials put them, and those tagged 2 moved as one body. The undoped stacks' and crystalline oxides' values were calculated beforehand in the DFT code, with the same PAW files. A threshold shift is the vacuum step of a blank, which is the same stack with a layer of HfO₂, less this stack's.", "check_against_measurements": "This method missed its check: for six elements, differences between mean shifts were 0.32 V off, where 0.25 was allowed and predicting no change gives 0.44. That supports a large change's direction, and not its size. The other quantities are unchecked. Measured with Al alone, in other stacks: +40 mV for each 10¹⁴/cm² (Suarez-Segovia et al., IEEE Electron Device Letters), and +0.12 V for 0.56 nm of its oxide (Zheng et al., IEEE Transactions on Electron Devices, 2022). No measured shift was compared for Ba.", "limits": "There is no silicon channel, gate metal or fixed charge, and the layer was put at the interface by hand. The potentials have no explicit long-range electrostatics. PET-MAD's energies favour large dipoles more than r²SCAN's do, so it probably exaggerates differences between layers. The slab's free faces can set its gap. The melt's height is fixed by an assumed volume for each oxide, which the added thickness mostly repeats.", "note": "This is one small glass. Its step scatters from glass to glass by 0.6 to 1.2 V, depending on the layer, so only the mean of many is a prediction. A state's shares are as the DFT code divides it among the atoms, and another division would give other shares.", "zero_of_the_shifts": "The blank only adds HfO₂ to HfO₂, which should shift nothing, yet its vacuum step lies 0.26 ± 0.05 V from that of the stack with no layer, for an unknown cause. So the zero of these shifts is unsure by about that much, and those from the blank were mostly more negative than the measured ones.", "threshold_shift_of_all_cells_V": {"mean": -0.695, "standard_error": 0.081, "cells": 128, "mean_from_the_stack_with_no_layer": -0.43}, "r2SCAN": {"vacuum_step_hafnia_less_silica_eV": -0.169, "slab_gap_eV": 3.84, "highest_filled_state_shares": {"O": 0.94, "Si": 0.0, "Hf": 0.06, "Al": 0.0, "Ba": 0.0}, "lowest_empty_state_shares": {"O": 0.68, "Si": 0.17, "Hf": 0.02, "Al": 0.01, "Ba": 0.12}, "threshold_shift_V": -1.226, "largest_force_left_eV_per_angstrom": 0.105, "dopants": {"Al": {"effective_coordination_number": 4.17, "oxygen_bond_angstrom": 1.806, "share_of_its_oxygens_on_Si": 0.33, "share_of_its_oxygens_on_Hf": 0.6}, "Ba": {"effective_coordination_number": 5.0, "oxygen_bond_angstrom": 2.712, "share_of_its_oxygens_on_Si": 0.78, "share_of_its_oxygens_on_Hf": 0.39}}, "Si_O_Si_bridges": 41, "oxygens_on_one_Si": 14, "O_O_bonds": 0}, "structure_from_the_learned_potentials": {"cell_angstrom": [10.5, 10.5, 29.0], "elements": "O O Si O Si O O O O O Si Si O O O O O O O Si O O Si O O O O O Si O O O O Si O Si O Si O O Si O O O Si O O O Si O Si Si Si Si Si O O O O O O O O O Si Si Si Si O Si O Si O O O Hf O O O O O O O Hf Hf O O O O O Hf Hf O O O O O O Hf Hf O O Hf O Hf O O Hf Hf O Hf Hf O O Hf O Hf O O Hf O O O O O O Hf O Hf O O Hf O O O Hf O Hf Hf O O Hf Hf O Al O Al O O O Ba O O Ba O O Al Ba O Al Ba O", "tags": "111011001000011111000100110010101011101010011011010000000011000001111111212212121112222111212211112111111221122112221222212122221122111211222112111111111111111111", "positions_angstrom": [[9.812, 2.511, 16.165], [10.192, 4.562, 9.464], [1.276, 0.746, 9.319], [2.556, 7.418, 8.719], [3.399, 7.669, 12.635], [8.114, 6.842, 17.458], [2.048, 0.667, 7.892], [3.734, 3.728, 5.958], [1.224, 9.642, 9.858], [0.396, 8.59, 7.674], [4.088, 7.032, 8.369], [5.14, 9.681, 6.84], [4.251, 5.845, 7.281], [4.146, 7.166, 13.951], [4.554, 8.421, 11.733], [8.779, 8.537, 14.797], [0.232, 7.195, 10.062], [3.085, 6.358, 11.709], [7.866, 5.01, 7.57], [4.957, 4.532, 6.643], [5.914, 10.472, 8.041], [8.179, 0.0, 9.402], [1.022, 4.642, 8.532], [4.654, 8.32, 7.579], [10.042, 10.18, 16.138], [6.512, 8.823, 10.215], [7.579, 8.41, 7.87], [7.849, 2.363, 8.309], [8.84, 10.175, 15.056], [9.134, 9.117, 5.798], [2.098, 1.974, 15.644], [1.551, 3.405, 7.62], [4.844, 0.254, 17.032], [1.189, 8.236, 9.023], [5.715, 8.646, 15.745], [10.228, 5.686, 10.643], [4.95, 6.731, 9.662], [7.139, 3.821, 8.389], [3.257, 3.734, 11.425], [9.204, 5.132, 5.426], [2.408, 5.048, 11.141], [6.347, 9.361, 5.764], [3.873, 10.435, 6.167], [2.228, 5.053, 9.516], [5.617, 7.63, 10.831], [7.524, 7.031, 5.683], [6.811, 4.239, 12.738], [0.847, 5.131, 11.711], [2.306, 0.413, 6.308], [1.964, 1.567, 10.536], [7.704, 5.474, 6.021], [7.001, 9.549, 8.864], [0.225, 5.644, 5.814], [2.143, 3.384, 6.078], [7.676, 8.526, 6.245], [5.615, 3.677, 7.86], [6.231, 4.824, 5.614], [2.024, 1.841, 5.575], [7.037, 4.377, 9.975], [10.307, 1.354, 9.05], [0.423, 7.21, 5.358], [0.58, 5.734, 7.408], [1.295, 9.807, 5.643], [1.266, 4.502, 5.25], [0.193, 8.676, 6.083], [7.241, 5.109, 11.418], [2.777, 3.012, 14.576], [8.731, 1.548, 9.493], [8.842, 5.649, 11.471], [6.188, 9.921, 16.612], [7.112, 9.739, 17.926], [3.022, 2.127, 11.701], [9.198, 6.832, 21.916], [2.137, 8.6, 12.914], [7.449, 9.584, 23.689], [5.701, 8.295, 23.31], [4.087, 0.093, 19.727], [2.203, 4.312, 21.726], [5.183, 7.938, 18.768], [3.952, 1.902, 23.748], [7.567, 5.494, 20.064], [1.675, 10.392, 17.706], [7.211, 3.062, 15.172], [9.205, 3.053, 23.314], [0.45, 0.468, 22.215], [5.706, 4.303, 21.729], [0.454, 1.902, 23.743], [5.622, 5.243, 18.09], [2.422, 7.84, 19.05], [7.373, 0.385, 20.193], [9.199, 8.296, 23.308], [1.739, 5.844, 16.16], [3.946, 9.586, 23.684], [7.45, 7.144, 23.736], [4.386, 3.359, 14.485], [10.349, 5.638, 19.917], [3.87, 5.337, 20.119], [10.287, 5.881, 16.314], [7.45, 5.712, 22.21], [8.831, 6.93, 19.367], [2.304, 5.061, 17.96], [1.952, 4.434, 14.734], [6.013, 9.403, 19.665], [6.224, 5.656, 15.44], [2.189, 9.686, 19.464], [3.948, 7.146, 23.736], [3.95, 4.341, 23.681], [9.223, 3.849, 19.649], [2.48, 3.744, 19.485], [0.446, 9.587, 23.68], [3.949, 5.715, 22.21], [5.991, 3.868, 19.594], [7.613, 2.92, 20.168], [7.454, 1.9, 23.75], [3.951, 0.468, 22.222], [0.452, 4.342, 23.677], [3.882, 6.543, 18.511], [5.704, 9.554, 21.731], [2.201, 6.834, 21.912], [5.705, 3.05, 23.316], [2.203, 1.582, 21.927], [1.255, 7.808, 15.845], [5.7, 6.828, 21.919], [7.723, 8.366, 20.069], [2.198, 9.558, 21.726], [9.203, 4.307, 21.726], [2.203, 3.054, 23.312], [5.704, 1.579, 21.934], [0.764, 1.671, 17.365], [0.439, 0.096, 20.119], [9.201, 1.582, 21.93], [7.452, 0.465, 22.223], [3.71, 6.699, 16.476], [9.9, 8.48, 18.448], [2.724, 2.216, 18.132], [2.199, 8.298, 23.305], [6.026, 2.35, 18.02], [7.882, 2.293, 16.924], [0.45, 5.717, 22.204], [7.455, 4.34, 23.684], [9.194, 9.557, 21.729], [9.059, 10.132, 19.429], [9.845, 7.871, 16.449], [0.451, 7.146, 23.732], [7.062, 5.479, 17.107], [9.079, 0.459, 13.67], [6.022, 4.124, 14.443], [8.561, 2.07, 10.979], [0.529, 3.009, 19.114], [8.113, 4.134, 17.78], [2.791, 9.789, 15.41], [4.345, 1.304, 11.786], [6.506, 6.551, 11.618], [6.65, 1.309, 12.516], [4.282, 2.799, 19.824], [2.229, 2.254, 13.16], [4.409, 1.536, 18.389], [9.909, 3.168, 13.797], [7.35, 0.277, 15.674], [5.056, 7.053, 15.401], [10.28, 9.0, 12.332], [9.205, 1.272, 18.262]]}, "structure_after_r2SCAN": {"cell_angstrom": [10.5, 10.5, 29.0], "elements": "O O Si O Si O O O O O Si Si O O O O O O O Si O O Si O O O O O Si O O O O Si O Si O Si O O Si O O O Si O O O Si O Si Si Si Si Si O O O O O O O O O Si Si Si Si O Si O Si O O O Hf O O O O O O O Hf Hf O O O O O Hf Hf O O O O O O Hf Hf O O Hf O Hf O O Hf Hf O Hf Hf O O Hf O Hf O O Hf O O O O O O Hf O Hf O O Hf O O O Hf O Hf Hf O O Hf Hf O Al O Al O O O Ba O O Ba O O Al Ba O Al Ba O", "tags": "111011001000011111000100110010101011101010011011010000000011000001111111212212121112222111212211112111111221122112221222212122221122111211222112111111111111111111", "positions_angstrom": [[9.934, 2.258, 15.95], [10.199, 4.524, 9.455], [1.273, 0.731, 9.307], [2.556, 7.418, 8.719], [3.495, 7.596, 12.572], [8.298, 6.598, 17.291], [2.048, 0.667, 7.892], [3.734, 3.728, 5.958], [1.228, 9.634, 9.859], [0.396, 8.59, 7.674], [4.088, 7.032, 8.369], [5.14, 9.681, 6.84], [4.251, 5.845, 7.281], [4.297, 6.95, 13.783], [4.617, 8.403, 11.688], [8.912, 8.324, 14.635], [0.244, 7.163, 10.026], [3.084, 6.374, 11.579], [7.866, 5.01, 7.57], [4.957, 4.532, 6.643], [5.914, 10.472, 8.041], [8.154, 0.023, 9.413], [1.022, 4.642, 8.532], [4.654, 8.32, 7.579], [10.152, 9.961, 16.005], [6.571, 8.788, 10.207], [7.579, 8.41, 7.87], [7.849, 2.363, 8.309], [8.97, 9.96, 14.909], [9.134, 9.117, 5.798], [2.209, 1.767, 15.48], [1.551, 3.405, 7.62], [5.039, -0.031, 16.918], [1.189, 8.236, 9.023], [5.883, 8.424, 15.529], [10.244, 5.655, 10.625], [4.994, 6.717, 9.626], [7.139, 3.821, 8.389], [3.279, 3.722, 11.411], [9.204, 5.132, 5.426], [2.43, 5.023, 11.111], [6.347, 9.361, 5.764], [3.873, 10.435, 6.167], [2.243, 5.033, 9.489], [5.674, 7.592, 10.802], [7.524, 7.031, 5.683], [6.844, 4.145, 12.646], [0.87, 5.106, 11.686], [2.306, 0.413, 6.308], [2.004, 1.587, 10.452], [7.704, 5.474, 6.021], [7.001, 9.549, 8.864], [0.225, 5.644, 5.814], [2.143, 3.384, 6.078], [7.676, 8.526, 6.245], [5.615, 3.677, 7.86], [6.231, 4.824, 5.614], [2.024, 1.841, 5.575], [7.058, 4.38, 9.944], [10.304, 1.325, 9.02], [0.423, 7.21, 5.358], [0.58, 5.734, 7.408], [1.295, 9.807, 5.643], [1.266, 4.502, 5.25], [0.193, 8.676, 6.083], [7.275, 5.07, 11.396], [2.917, 2.787, 14.428], [8.742, 1.554, 9.487], [8.867, 5.623, 11.447], [6.373, 9.659, 16.438], [7.348, 9.445, 17.704], [3.16, 2.079, 11.541], [9.34, 6.54, 21.675], [2.283, 8.556, 12.925], [7.59, 9.293, 23.448], [5.842, 8.004, 23.068], [4.216, -0.178, 19.534], [2.344, 4.02, 21.485], [5.351, 7.711, 18.418], [4.094, 1.61, 23.507], [7.736, 5.215, 19.819], [1.816, 10.148, 17.511], [7.334, 2.813, 14.949], [9.346, 2.762, 23.073], [0.591, 0.176, 21.974], [5.848, 4.012, 21.488], [0.596, 1.61, 23.502], [5.776, 5.004, 17.885], [2.598, 7.594, 18.83], [7.493, 0.11, 19.945], [9.34, 8.005, 23.067], [1.885, 5.61, 15.953], [4.087, 9.295, 23.442], [7.591, 6.853, 23.495], [4.53, 3.112, 14.369], [10.53, 5.355, 19.71], [4.021, 5.069, 19.881], [10.432, 5.634, 16.076], [7.592, 5.421, 21.968], [9.016, 6.679, 19.214], [2.471, 4.801, 17.72], [2.105, 4.219, 14.513], [6.156, 9.121, 19.435], [6.379, 5.443, 15.289], [2.32, 9.428, 19.261], [4.089, 6.855, 23.494], [4.092, 4.05, 23.44], [9.36, 3.574, 19.423], [2.628, 3.49, 19.263], [0.587, 9.296, 23.439], [4.09, 5.424, 21.968], [6.127, 3.606, 19.372], [7.747, 2.647, 19.926], [7.596, 1.608, 23.509], [4.092, 0.176, 21.98], [0.593, 4.051, 23.436], [4.042, 6.295, 18.285], [5.846, 9.263, 21.49], [2.342, 6.543, 21.67], [5.846, 2.759, 23.075], [2.344, 1.291, 21.686], [1.387, 7.586, 15.658], [5.841, 6.537, 21.678], [7.842, 8.083, 19.867], [2.339, 9.266, 21.484], [9.344, 4.016, 21.485], [2.345, 2.762, 23.071], [5.845, 1.288, 21.693], [0.892, 1.427, 17.179], [0.564, -0.149, 19.882], [9.342, 1.291, 21.689], [7.593, 0.174, 21.981], [3.845, 6.479, 16.261], [10.081, 8.21, 18.276], [2.876, 1.948, 17.933], [2.341, 8.007, 23.064], [6.154, 2.115, 17.797], [8.021, 2.062, 16.711], [0.591, 5.426, 21.963], [7.596, 4.049, 23.443], [9.336, 9.266, 21.488], [9.185, 9.885, 19.183], [9.991, 7.624, 16.281], [0.592, 6.855, 23.49], [7.226, 5.264, 16.937], [9.219, 0.24, 13.52], [6.137, 3.921, 14.322], [8.633, 2.102, 10.968], [0.685, 2.758, 18.885], [8.262, 3.896, 17.547], [2.989, 9.548, 15.341], [4.533, 1.348, 11.432], [6.543, 6.512, 11.598], [6.738, 1.187, 12.468], [4.425, 2.527, 19.632], [2.435, 2.004, 13.021], [4.557, 1.283, 18.222], [10.058, 2.93, 13.596], [7.477, 0.062, 15.485], [5.216, 6.834, 15.228], [10.408, 8.751, 12.362], [9.33, 1.071, 18.077]]}, "run_times": ["melt and quench of 2 cells with the learned potential PET-MAD, 64 runs (162 atoms): 2,515 to 5,271 s each on 4 vCPUs (AMD EPYC, Intel Xeon).", "r²SCAN relaxation, 128 runs (162 atoms): 84 to 915 s each on 16 vCPUs (AMD EPYC, Intel Xeon).", "HSE06 single point, 4 runs (162 atoms): 379 to 1,149 s each on 16 vCPUs (AMD EPYC, Intel Xeon)."]}